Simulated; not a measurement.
{"formula": "Y2Co2Ga", "space_group": "Immm", "property": "electric field gradients and quadrupole couplings", "method": {"name": "r²SCAN", "program": "dft", "known_error": "In our tests on 74 crystals, none a known magnet or with a U, 83 quadrupole couplings lay typically 10% from the measured ones, but small ones can be far off, and in four salts with nearly degenerate d orbitals Fe's Mössbauer splittings were mostly 1.6 to 3 times too large."}, "notes": ["The gradients are for atoms at rest. Vzz is the tensor's principal value of largest size. A coupling is the size of eQVzz/h, for the isotope's tabulated quadrupole moment Q (Stone, IAEA, INDC(NDS)-0833, 2021).", "The gradients are those of the magnetic state, whose order, uneven filling of the orbitals or slight distortion can give a site a gradient or an asymmetry that the structure's symmetry forbids. Where it makes a site's atoms differ, the largest is given. An NQR line leaves out the hyperfine field of that order, which would split it.", "The remaining notes are on the crystal's structure and ground state.", "r²SCAN puts the magnetic metals Cr, Fe and Co too low in energy beside many of their compounds, so one that has been made can seem unstable, most of all where that element is among its competing phases.", "r²SCAN can give a metal moments that are too large, or that the real one lacks, and can choose the wrong order."], "caution": "Some of these results are doubtful; see the notes after them.", "structure": {"cell": {"a": 4.281, "b": 5.018, "c": 8.775}, "sites": [["Y", "4i", 0, 0, 0.3071], ["Co", "4g", 0, 0.2631, 0], ["Ga", "2b", 0, 0.5, 0.5]], "relaxed_in": "r²SCAN", "starting_structure": "a calculated one from the Materials Project"}, "values": {"sites": {"Y": {"Vzz_1e21_V_per_m2": 7.67, "asymmetry": 0.82}, "Co": {"Vzz_1e21_V_per_m2": -3.57, "asymmetry": 0.34, "isotope": "59Co", "quadrupole_coupling_size_MHz": 36.3, "highest_NQR_line_MHz": 7.69}, "Ga": {"Vzz_1e21_V_per_m2": 7.12, "asymmetry": 0.51, "Vzz_axis": "along c", "isotope": "69Ga", "quadrupole_coupling_size_MHz": 29.4, "highest_NQR_line_MHz": 15.3}}}, "ground_state": {"method": "r²SCAN", "program": "dft", "energy_above_hull_meV_per_atom": 70, "magnetic_order": "ferromagnetic"}, "notes_on_the_results": {"notes": ["By Löwdin's projections, Ga's p orbital along the axis of Vzz holds 0.93 electrons, and the two across it 0.96 each on average. These counts move charge from anions to cations, so they compare only between sites with like neighbours, and to about 0.03 electron. In our tests an imbalance of under 0.2 electron followed the gradient poorly.", "At Y and Co, a coarser mesh of k-points may change the gradient by up to a quarter, or by 0.04 × 10²¹ V/m² where it is small.", "Where the asymmetry is near 1, Vzz's sign and axis say little."]}, "run_times": {"this_property": ["r²SCAN single point with electric field gradients, 2 runs (5 atoms, spin-polarised): 72 s (2,025 k-points) and 2.7 min (4,320 k-points) on 16 vCPUs (Intel Xeon).", "r²SCAN single point (5 atoms, 960 k-points, spin-polarised): 2.1 min on 4 vCPUs (Intel Xeon).", "Together these used 71 vCPU-minutes."]}}